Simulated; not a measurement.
{"formula": "CuGaGeTe4", "space_group": "I-4", "property": "refractive index and optical absorption", "method": {"name": "r²SCAN+rVV10 by independent particles, moved to HSE06's gap, without excitons, local fields, phonons or spin–orbit coupling", "program": "dft", "known_error": "In our tests on 54 crystals with direct gaps over 1.2 eV, it missed the refractive index measured below the gap by 3% on average, while Abbe numbers were about a quarter too high, and absorption near the edge was often only half the measured."}, "notes": ["If p, d or f levels of Te form a band edge, spin–orbit coupling mixes them, which can shrink the spread between polarisations.", "The onsets share the error of HSE06's gap. In our tests on 80 compounds of Cu or Ag, HSE06 missed the measured gap by 0.35 eV on average, and was usually too narrow.", "The remaining notes are on the crystal's structure and ground state.", "r²SCAN+rVV10 puts Cu's and Ag's filled d levels too high, so such a compound's gap is typically 0.6 to 1.1 eV too narrow, and can close.", "With spin–orbit coupling a gap in r²SCAN+rVV10 is usually too narrow, so it needn't be nearer the real one than the gap without."], "caution": "Some of these results are doubtful; see the notes after them.", "structure": {"cell": {"a": 5.891, "c": 11.668}, "sites": [["Cu", "2a", 0, 0, 0], ["Ga", "2c", 0, 0.5, 0.25], ["Ge", "2b", 0, 0, 0.5], ["Te", "8g", 0.2271, 0.2667, 0.868]], "relaxed_in": "r²SCAN+rVV10", "starting_structure": "a calculated one, made by putting other elements into a structure from the Materials Project or the Crystallography Open Database and relaxing it with the learned potential PET-OMat"}, "values": {"refractive_index_at_long_wavelengths": 3.44, "electronic_permittivity": 11.8, "refractive_index_at_589_nm": 3.85, "refractive_index_at_589_nm_by_polarisation": {"across c": 3.93, "along c": 3.67}, "birefringence_at_long_wavelengths": 0.045, "birefringence_at_589_nm": 0.261, "abbe_number": null, "onset_of_direct_absorption_at_1_per_μm_eV": 1.32, "onset_above_band_gap_eV": 0.53, "onset_of_direct_absorption_at_10_per_μm_eV": 1.69, "direct_absorption_at_589_nm_per_μm": 32, "efficiency_of_an_ideal_solar_cell_0.5_μm_thick_by_direct_absorption_percent": 15.9}, "ground_state": {"method": "r²SCAN+rVV10", "program": "dft", "energy_above_hull_meV_per_atom": 0, "magnetic_order": "none"}, "notes_on_the_results": {"notes": ["Every transition is moved up by 0.47 eV, which makes the least direct gap 1.26 eV, as in HSE06. The band gap in HSE06 is 0.79 eV, and without phonons nothing is absorbed between the two.", "The transition across r²SCAN+rVV10's least direct gap, at Γ, is allowed: its Kane energy 2|p|²/m is 3.56 eV, as a mean over polarisations (5.3 across c and 0.00 along c). That is summed over the 2 transitions within about 0.03 eV of the lowest.", "Some polarisation reaches 1 per μm at 1.29 eV, and at 1.44 eV all of them do, a spread of 0.15 eV. By axis, it is first reached at 1.29 eV across c and 1.44 eV along c.", "Up to 8 eV, the mean ε₂, smoothed, has peaks of 11 at 2.1 eV, 13 at 3.9 eV and 13 at 4.8 eV.", "Light of 589 nm lies above the direct gap, so the index there is the real part of a complex one, which we haven't tested and which can change fast with the wavelength. The mean index doesn't rise from 656 nm to 486, where it is 4.25 and 3.49, so it has no Abbe number.", "Sunlight (AM1.5G) offers 55.2 mA/cm² above the band gap of 0.79 eV, of which a film 500 nm thick on a mirror, with no reflection at its front, absorbs 34.9 by direct transitions. With only the radiative loss of a perfect absorber with that gap, a film's efficiency would be 15.9%. With so indirect a gap a real film also absorbs with a phonon's help, as silicon does, and could be far more efficient.", "Spin–orbit coupling, which is left out, narrows the least direct gap by 0.30 eV, and may move the onsets by as much. A solar cell's efficiency could be far from this one."]}, "run_times": {"this_property": ["HSE06 single point with band energies (7 atoms, 75 k-points, bands at 3 k-points): 31 s on 16 vCPUs (AMD EPYC).", "HSE06 single point (7 atoms, 75 k-points): 52 s on 16 vCPUs (AMD EPYC).", "r²SCAN+rVV10 single point with independent-particle optics, 2 runs (7 atoms, 144 k-points): 38 s (1 k-point for the optics, 12 empty bands) and 5.7 min (37 empty bands) on 4 vCPUs (AMD EPYC).", "Together these used 47 vCPU-minutes."]}}